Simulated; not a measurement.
{"formula": "Ba2Au5Ga", "space_group": "I4mm", "property": "relaxed structure and formation energy", "method": {"name": "r²SCAN", "program": "our DFT code", "known_error": "On alloys and other crystals with few anions or none in our tests, it missed measured formation enthalpies by 0.05 eV per atom and volumes by 1.5% on average. Its competing phases and elements may have used any of our builds. Put on one zero, their energies agreed within 0.13 meV per atom in nine of ten, but about one magnetic run in fifty ended in another state."}, "notes": ["A learned potential took the relaxation's first steps, and DFT finished it. No distortion of lower symmetry was looked for, except any that an order of spins or orbitals brings, so the crystal may be unstable against one.", "The values with spin–orbit coupling rest on a further run, with no atom moved. All the others leave it out. In our tests on six compounds, our DFT code and VASP differed by 0.01 eV per atom on average in the coupling's effect on the formation energy.", "The hull is built from a list of measured and predicted phases of these elements, in the same method. Most of those were relaxed by a learned potential and then loosely by DFT, which in a few left the potential's cell as it was.", "In our tests the cohesive energies of 22 transition metals missed by 0.4 eV per atom on average, and a compound carries its elements' errors in proportion.", "The states at the Fermi level are averaged over about 0.1 eV.", "A label such as Au1 counts that element's sites, in the structure's order.", "The formation energy is relative to bcc Ba, fcc Au and α-Ga.", "Our list of phases has no other structure of this formula, so none was compared."], "values": {"formation_energy_eV_per_atom": -0.62, "energy_above_hull_meV_per_atom": 84, "cohesive_energy_eV_per_atom": 3.62, "band_gap_eV": 0.0, "states_at_fermi_level_per_eV_per_atom": 0.38, "unenhanced_sommerfeld_coefficient_mJ_per_K2_per_mol_of_atoms": 0.91, "density_g_per_cm3": 10.19, "volume_Å3_per_atom": 27.07, "magnetic_order": "none", "formation_energy_with_spin_orbit_eV_per_atom": -0.604, "band_gap_with_spin_orbit_eV": 0.0, "states_at_fermi_level_with_spin_orbit_per_eV_per_atom": 0.4, "dimensions_of_bonding": 3, "is_polar": true, "nearest_neighbours_Å": {"Au–Ga": 2.55, "Ba–Au": 3.37}, "neighbours": {"Ba": "10 Au (4 at 3.37, 2 at 3.39 and 4 at 3.44 Å)", "Au1": "1 Ga at 2.55 Å, 4 Au at 2.80 Å and 4 Ba at 3.39 Å", "Au2": "1 Ga at 2.59 Å, 3 Au (1 at 2.80 and 2 at 3.06 Å) and 4 Ba (2 at 3.37 and 2 at 3.44 Å)", "Ga": "5 Au (1 at 2.55 and 4 at 2.59 Å) [square pyramid]"}, "shortest_distances_of_other_pairs_Å": {"Ba–Ga": 3.77}, "lowest_mixture_of_other_formulas": [{"formula": "BaAu3Ga", "space_group": "P4/nmm", "share_of_atoms": 0.625, "formation_energy_eV_per_atom": -0.636, "structure_is_from": "our own calculations"}, {"formula": "BaAu2", "space_group": "P6/mmm", "share_of_atoms": 0.375, "formation_energy_eV_per_atom": -0.816, "structure_is_from": "the Materials Project"}], "energy_above_that_mixture_meV_per_atom": 84}, "structure": {"cell": {"a": 6.622, "c": 9.877}, "sites": [["Ba", "4b", 0, 0.5, 0], ["Au", "2a", 0, 0, 0.0751], ["Au", "8c", 0.2313, 0.2313, 0.2547], ["Ga", "2a", 0, 0, 0.8169]], "relaxed_in": "r²SCAN", "before_relaxation": {"source": "a calculated one from the Alexandria database", "space_group": "I4mm", "cell": {"a": 6.669, "c": 10.128}, "sites": [["Ba", "4b", 0, 0.5, 0], ["Au", "2a", 0, 0, 0.0789], ["Au", "8c", 0.2329, 0.2329, 0.2551], ["Ga", "2a", 0, 0, 0.8247]]}}, "notes_on_the_results": {"notes": ["No lower state came from starting with parallel spins."]}, "run_times": {"relaxation_and_ground_state": ["The learned potential PET-MAD, first guess at the structure, which DFT may not use (8 atoms): 12 s on 4 vCPUs (Intel Xeon).", "Our DFT code, r²SCAN single point, 5 runs (8 atoms): from 10 s (144 k-points, light settings) to 22 s (432 k-points) on 4 vCPUs (AMD EPYC), summing to 77 s.", "Our DFT code, r²SCAN relaxation (8 atoms, 200 k-points, 6 steps): 29 s on 4 vCPUs (AMD EPYC).", "Our DFT code, r²SCAN relaxation (8 atoms, 432 k-points, 5 steps): 16 s on 16 vCPUs (AMD EPYC).", "Our DFT code, r²SCAN single point with band energies (8 atoms, 200 k-points, bands at 106 k-points): 38 s on 4 vCPUs (AMD EPYC).", "Our DFT code, r²SCAN single point with density of states (8 atoms, 5×5×5 k-mesh, 10×10×10 k-mesh for the density of states): 28 s on 4 vCPUs (AMD EPYC).", "Our DFT code, r²SCAN+SOC single point with density of states (8 atoms, 5×5×5 k-mesh, 10×10×10 k-mesh for the density of states): 31 s on 16 vCPUs (AMD EPYC).", "Together these used 25 vCPU-minutes."]}}